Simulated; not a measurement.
{"formula": "HfMoCu", "space_group": "P4/nmm", "property": "Bader charges", "method": {"name": "r²SCAN, with Bader's analysis of the density", "program": "our DFT code", "known_error": "In our tests on over 100 crystals, our DFT code's and VASP's mean charges of an element differed by 0.01 e in the median, and by about 0.3 e at most, in perchlorates, where our DFT code's match a calculation with all the electrons."}, "notes": ["A Bader charge is not an oxidation state: in a salt it's usually smaller, and in an alloy it also counts how the atoms share the space.", "Our own script averages the atoms' charges, and gives any maximum of the density on a bond between two like atoms of a non-metal or metalloid to those atoms.", "Electrons between the atoms, as in an electride, count as an atom's unless the density has a maximum there.", "The values leave out spin–orbit coupling."], "values": {"mean_charges_e": {"Hf": 1.28, "Mo": -0.58, "Cu": -0.7}, "mean_basin_volumes_Å3": {"Hf": 14.3, "Mo": 18.7, "Cu": 15.3}}, "structure": {"origin_choice": 2, "cell": {"a": 3.238, "c": 9.218}, "sites": [["Hf", "2c", 0.25, 0.25, 0.2325], ["Mo", "2c", 0.25, 0.25, 0.5804], ["Cu", "2c", 0.25, 0.25, 0.9338]], "relaxed_in": "r²SCAN", "starting_structure": "a calculated one from the Alexandria database"}, "ground_state": {"method": "r²SCAN", "program": "our DFT code", "energy_above_hull_meV_per_atom": 17, "magnetic_order": "none"}, "run_times": {"this_property": ["Our DFT code, r²SCAN single point with Bader charges (6 atoms, 968 k-points): 26 s on 4 vCPUs (AMD EPYC)."]}}